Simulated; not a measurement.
{"formula": "Ni3Ir2Cu", "space_group": "Fddd", "property": "orbital make-up of the electronic states", "method": {"name": "r²SCAN, with Löwdin's projections of the states", "program": "our DFT code", "known_error": "In our tests on 61 crystals, our DFT code and VASP agreed within 0.05 eV on a centre and 1 point on a share nine times in ten, but another choice of orbitals often changes a share by 10 to 60% of itself, and typically moves a centre by 0.1 eV, or by 0.3 for an early metal's d and 0.7 for a metal's p."}, "notes": ["Our DFT code projects the states on free atoms' orbitals, made orthogonal by Löwdin's method, and our own script averages over energy, so counts and shares are approximate.", "A shell's centre is the mean energy of the middle 80% of its filled states, over all its element's atoms, and its marks are the means around their 10% and 90% points. Its count includes its share of the bonds, so a formally empty shell has one too.", "Energies are from the Fermi level, and states are counted down to −12 eV. A shell may have gaps between its marks, so its centre is a mean and needn't be a level. Weight in a distant band can pull a mark far out, and the centre too.", "Densities of states are of both spins, and are converged to about 5%, except beside narrow peaks and in dips. Those at the Fermi level are averaged over about 0.1 eV, so beside a steep edge they take in its tail.", "The rest of the states lies in shells that aren't named, such as most elements' outer s, or in no orbital, as between the atoms. Most metals' empty p shells aren't projected on, so their neighbours' counts and shares take in part of that weight.", "These states are calculated without spin–orbit coupling, which would split Ir 5d.", "The remaining notes are on the crystal's structure and ground state.", "r²SCAN can give a metal moments that are too large, or that the real one lacks, and can choose the wrong order."], "values": {"filled_shells": {"Ni 3d": {"electrons_per_atom": 8.8, "centre_eV": -2.1, "lower_mark_eV": -4.4, "upper_mark_eV": -0.6}, "Ir 5d": {"electrons_per_atom": 8.0, "centre_eV": -3.64, "lower_mark_eV": -6.0, "upper_mark_eV": -0.6}, "Cu 3d": {"electrons_per_atom": 9.7, "centre_eV": -2.98, "lower_mark_eV": -4.7, "upper_mark_eV": -1.3}}, "states_at_the_fermi_level_per_eV_per_atom": 0.97, "mean_states_per_eV_per_atom_in_ranges_from_the_fermi_level": {"−1.5 to 0 eV": 1.56, "−0.3 to 0 eV": 1.1, "0 to 0.3 eV": 1.04, "0 to 1.5 eV": 0.68}, "shares_at_the_fermi_level_percent": {"Ni 3d": 52, "Ir 5d": 36, "Cu 3d": 5, "the rest": 6}, "states_at_the_fermi_level_per_eV_per_atom_of_its_element": {"Ni 3d": 1.02, "Ir 5d": 1.06, "Cu 3d": 0.28}}, "structure": {"origin_choice": 2, "cell": {"a": 5.138, "b": 7.356, "c": 15.329}, "sites": [["Ni", "8a", 0.125, 0.125, 0.125], ["Ni", "16g", 0.125, 0.125, 0.4573], ["Ir", "16g", 0.125, 0.125, 0.2898], ["Cu", "8b", 0.125, 0.125, 0.625]], "relaxed_in": "r²SCAN", "starting_structure": "a calculated one from the Alexandria database"}, "ground_state": {"method": "r²SCAN", "program": "our DFT code", "energy_above_hull_meV_per_atom": 56, "magnetic_order": "ferromagnetic"}, "notes_on_the_results": {"notes": ["Within 1.5 eV of the Fermi level the density of states, per eV and atom and averaged over about 0.1 eV, is highest (2.02) at −1.10 eV. Within 1.5 eV of the Fermi level it is lowest (0.35) at the upper end of that range."]}, "run_times": {"this_property": ["Our DFT code, r²SCAN single point with density of states (12 atoms, 9×9×9 k-mesh, 16×16×16 k-mesh for the density of states, spin-polarised): 3.6 min on 16 vCPUs (Intel Xeon)."]}}